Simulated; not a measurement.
{"formula": "Ag2WO4", "space_group": "Pnnm", "property": "the electronic and static permittivities, Born charges and optical vibrations at Γ", "method": {"name": "the dielectric response, starting from the crystal as relaxed in RPBE", "program": "our DFT code", "run_in": "RPBE", "as_run": ["Our DFT code calculated the response to a field and the vibrations at Γ by perturbation theory in RPBE, for the relaxed crystal."], "by_quantity": ["birefringence: RPBE, of the electrons alone, at long wavelengths; in size", "refractive index: RPBE, of the electrons alone, at long wavelengths"], "in_general": "Perturbation theory gives the electronic permittivity and, except in most magnets, the Born charges. Where it can't take the ground state's functional, another stands in. Harmonic vibrations give the ions' part. Against measurements, r²SCAN's electronic permittivity was typically 5% off (HSE06's 2%), at worst 31% high or 66% low, and the top frequency 3%. Across 120 crystals, r²SCAN's static permittivity was typically 4% off below 20, and 21% above. Our DFT code gives the electrons' response and force constants. A repeat uses VASP. Our own scripts take slopes where runs give only forces or Berry phases, impose symmetry and sum rules, find the modes, and apply Gonze and Lee's formulas."}, "notes": ["Our DFT code calculated the response to a field and the vibrations at Γ by perturbation theory in RPBE, for the relaxed crystal."], "caution": "Some of these results are doubtful; see the notes after them.", "values": {"electronic_permittivity": 4.75, "static_permittivity": null, "refractive_index": 2.179, "birefringence": 0.293, "lowest_optical_vibration_at_Γ_in_cm⁻¹": -24, "highest_vibration_at_Γ_without_the_longitudinal_shift_in_cm⁻¹": 861, "highest_vibration_at_Γ_with_the_longitudinal_shift_in_cm⁻¹": 861}, "structure": {"cell": {"a": 6.119, "b": 10.543, "c": 14.008}, "sites": [["Ag", "2a", 0, 0, 0], ["Ag", "2c", 0, 0.5, 0], ["Ag", "4e", 0, 0, 0.2991], ["Ag", "8h", 0.0038, 0.2313, 0.1319], ["W", "4f", 0, 0.5, 0.3702], ["W", "4g", 0.4854, 0.73, 0], ["O", "4g", 0.2901, 0.3801, 0], ["O", "4g", 0.3391, 0.9153, 0], ["O", "8h", 0.1631, 0.6528, 0.4006], ["O", "8h", 0.1815, 0.1745, 0.4006], ["O", "8h", 0.2012, 0.4362, 0.2914]], "relaxed_in": "RPBE", "starting_structure": "a calculated one from the Materials Project"}, "notes_on_the_results": {"notes": ["Electronic permittivity ε∞, with the ions held: 5.53 along a, 4.48 along b and 4.24 along c, with a mean of 4.75. Well below the gap and above the vibrations, the mean gives a refractive index of 2.179, and the birefringence is 0.293.", "Born charges in e, as means over directions, with their range over an element's sites: Ag +1.26 to +1.54, W +5.12 to +5.38, O −2.26 to −1.83.", "The static permittivity is too unsure to count as a result. A vibration at Γ is imaginary, at 24i cm⁻¹, so in RPBE the crystal would distort, unless zero-point motion or heat holds it. The ions' response holds only at a minimum. Moving the atoms along the vibration at 24i cm⁻¹ would lower the space group to P2_1/c. From the electrons and the real vibrations alone, the static permittivity would be 12.5 along a, 20.0 along b and 16.0 along c, with a mean of 16.2.", "Optical vibrations at Γ, without the longitudinal shift, run from 24i to 861 cm⁻¹, and number 165. Other imaginary ones lie at 18i, 14i and 6i cm⁻¹. The lowest one's kinetic energy is 82% Ag and 11% W, and the highest one's 96% O. With the field that a long polar wave brings, the polar vibrations reach 856 cm⁻¹ at most, so the highest frequency is still the 861 of one that isn't polar.", "By site, the lowest vibration's kinetic energy is 81% Ag3."], "on_the_method": {"caveats": ["The static permittivity is too unsure to count as a result. A vibration at Γ is imaginary, at 24i cm⁻¹, so in RPBE the crystal would distort, unless zero-point motion or heat holds it.", "Other imaginary ones lie at 18i, 14i and 6i cm⁻¹."]}}, "run_times": {"this_calculation": ["Our DFT code, RPBE DFPT Γ-point phonons, permittivity and Born charges with their ground state (56 atoms, 24 k-points, further k-points of its own for the field's response): 7.5 min on 16 vCPUs (AMD EPYC).", "Our DFT code, RPBE DFPT Γ-point phonons with their ground state (56 atoms, 72 k-points): 29 min on 16 vCPUs (Intel Xeon).", "Together these used 9.7 vCPU-hours."]}}